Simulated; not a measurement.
{"series": "Se on P in InP", "what_changes": "the dopant's concentration, and with it the shape of its ordered array", "about": "These values are gathered from the members' own records, and the series may have further members that aren't given here. A pair of members is compared in the methods that have both. The methods disagree on it if two put it in opposite orders, each by more than any stated margin, and it's otherwise too close to tell if one is within that margin. Signs are counted likewise. A percentage is null where the mean size is within the margin. Agreement between methods doesn't show that they're right.", "quantities": [{"quantity": "free electrons for each dopant, with holes negative", "methods_and_checks": ["Plane-wave PAW calculations in VASP 6.6.1 (our patched build) of ordered supercells with the undoped lattice, on r²SCAN's structures (with rVV10 in a layered host), with no spin–orbit coupling. Our own script unfolds their bands onto the host's."], "members": [{"member": "1.56% of the P sites (3.1×10²⁰ cm⁻³)", "r²SCAN": 1.0, "TASK": 1.0, "LAK": 1.0}, {"member": "3.12% of the P sites (6.1×10²⁰ cm⁻³)", "HSE06": 1.0, "r²SCAN": 1.0, "TASK": 1.0, "LAK": 1.0}, {"member": "3.7% of the P sites (7.3×10²⁰ cm⁻³)", "note": "In HSE06, r²SCAN, TASK and LAK its effect on the Fermi level is uncertain.", "HSE06": 1.0, "r²SCAN": 1.0, "TASK": 1.0, "LAK": 1.0}, {"member": "6.25% of the P sites (1.2×10²¹ cm⁻³)", "HSE06": 1.0, "r²SCAN": 1.0, "TASK": 1.0, "LAK": 1.0}], "agreement": {"margin": 0.15, "all methods": {"on_each_member's_sign": {"agree": 4, "disagree": 0}, "on_each_pair's_order": {"agree": 0, "disagree": 0, "too_close_to_tell": 6}}, "TASK against r²SCAN": {"on_each_member's_sign": {"agree": 4, "disagree": 0}, "on_each_pair's_order": {"agree": 0, "disagree": 0, "too_close_to_tell": 6}, "mean_difference": 0.0, "mean_absolute_difference_as_percent_of_the_mean_size": 0.0, "mean_absolute_difference_in_changes_between_members_as_percent_of_their_mean_size": null}, "LAK against r²SCAN": {"on_each_member's_sign": {"agree": 4, "disagree": 0}, "on_each_pair's_order": {"agree": 0, "disagree": 0, "too_close_to_tell": 6}, "mean_difference": 0.0, "mean_absolute_difference_as_percent_of_the_mean_size": 0.0, "mean_absolute_difference_in_changes_between_members_as_percent_of_their_mean_size": null}, "HSE06 against r²SCAN": {"on_each_member's_sign": {"agree": 3, "disagree": 0}, "on_each_pair's_order": {"agree": 0, "disagree": 0, "too_close_to_tell": 3}, "mean_difference": 0.0, "mean_absolute_difference_as_percent_of_the_mean_size": 0.0, "mean_absolute_difference_in_changes_between_members_as_percent_of_their_mean_size": null}}}, {"quantity": "the change in the gap between the host's band edges, at the undoped lattice, in eV", "methods_and_checks": ["Plane-wave PAW calculations in VASP 6.6.1 (our patched build) of ordered supercells with the undoped lattice, on r²SCAN's structures (with rVV10 in a layered host), with no spin–orbit coupling. Our own script unfolds their bands onto the host's. None of these functionals has the carriers' dynamical screening, which narrows a real doped crystal's gap, and only the hybrid has part of their exchange. The gap's narrowing by carriers missed our check: for Si in β-Ga₂O₃ and Zn in GaAs, HSE06 gave only about 12% of that inferred from measurements, and the meta-GGAs about 5%. For 11 isovalent dopants in tetrahedral hosts and In₂O₃, HSE06's change of gap, with the lattice free, always had the measured sign, and a median error of 0.02 eV, or 18% (15 to 34% in the meta-GGAs). It missed our check on the differences between one host's dopants. The array's shape matters. For 147 dopants in two shapes of cell, scaled to one concentration, r²SCAN's change of gap differed by a median of 0.012 eV (28% of it), and for one in ten by over 0.04 eV, or more than its own size. The edges are the host's own, at Γ and at Γ, and each is the mean of any states that the dopant splits, at one k-point of the cell. Its own states, a split-off one or another valley may lie further into the gap."], "members": [{"member": "1.56% of the P sites (3.1×10²⁰ cm⁻³)", "r²SCAN": -0.02, "TASK": -0.031, "LAK": -0.025}, {"member": "3.12% of the P sites (6.1×10²⁰ cm⁻³)", "HSE06": -0.047, "r²SCAN": -0.022, "TASK": -0.039, "LAK": -0.028}, {"member": "3.7% of the P sites (7.3×10²⁰ cm⁻³)", "note": "In HSE06, r²SCAN, TASK and LAK its effect on the Fermi level is uncertain.", "HSE06": -0.072, "r²SCAN": -0.037, "TASK": -0.061, "LAK": -0.044}, {"member": "6.25% of the P sites (1.2×10²¹ cm⁻³)", "HSE06": -0.06, "r²SCAN": -0.032, "TASK": -0.056, "LAK": -0.039}], "agreement": {"margin": 0.01, "all methods": {"on_each_member's_sign": {"agree": 4, "disagree": 0}, "on_each_pair's_order": {"agree": 3, "disagree": 0, "too_close_to_tell": 3}}, "TASK against r²SCAN": {"on_each_member's_sign": {"agree": 4, "disagree": 0}, "on_each_pair's_order": {"agree": 3, "disagree": 0, "too_close_to_tell": 3}, "mean_difference": -0.019, "mean_absolute_difference_as_percent_of_the_mean_size": 68.5, "mean_absolute_difference_in_changes_between_members_as_percent_of_their_mean_size": 75.4}, "LAK against r²SCAN": {"on_each_member's_sign": {"agree": 4, "disagree": 0}, "on_each_pair's_order": {"agree": 3, "disagree": 0, "too_close_to_tell": 3}, "mean_difference": -0.00625, "mean_absolute_difference_as_percent_of_the_mean_size": 22.5, "mean_absolute_difference_in_changes_between_members_as_percent_of_their_mean_size": 11.5}, "HSE06 against r²SCAN": {"on_each_member's_sign": {"agree": 3, "disagree": 0}, "on_each_pair's_order": {"agree": 1, "disagree": 0, "too_close_to_tell": 2}, "mean_difference": -0.0293, "mean_absolute_difference_as_percent_of_the_mean_size": 96.7, "mean_absolute_difference_in_changes_between_members_as_percent_of_their_mean_size": null}}}, {"quantity": "the Fermi level's depth into the conduction band, in eV", "methods_and_checks": ["Plane-wave PAW calculations in VASP 6.6.1 (our patched build) of ordered supercells with the undoped lattice, on r²SCAN's structures (with rVV10 in a layered host), with no spin–orbit coupling. Our own script unfolds their bands onto the host's. The rise of the absorption edge, or of the Fermi level over the valence edge, missed our check: for 10 donors in oxides and GaN, HSE06's was always above the measured one, by a median of 0.24 eV, or 82%, and the meta-GGAs' by 0.23 to 0.29 eV. It had the right order in 39 of the 41 pairs of one lab's samples that differ by over 0.05 eV. Between two shapes of cell, for 120 donors and acceptors in r²SCAN, the dopant's effect on the Fermi level differed by a median of 0.006 eV (2% of its depth), and for one in ten by over 0.04 eV (9%). Its effect on the mass differed by under 4% of the mass for nine in ten."], "members": [{"member": "1.56% of the P sites (3.1×10²⁰ cm⁻³)", "r²SCAN": 0.83, "TASK": 0.659, "LAK": 0.741}, {"member": "3.12% of the P sites (6.1×10²⁰ cm⁻³)", "HSE06": 1.012, "r²SCAN": 0.939, "TASK": 0.765, "LAK": 0.84}, {"member": "3.7% of the P sites (7.3×10²⁰ cm⁻³)", "note": "In HSE06, r²SCAN, TASK and LAK its effect on the Fermi level is uncertain.", "HSE06": 1.057, "r²SCAN": 0.978, "TASK": 0.802, "LAK": 0.877}, {"member": "6.25% of the P sites (1.2×10²¹ cm⁻³)", "HSE06": 1.1, "r²SCAN": 1.035, "TASK": 0.871, "LAK": 0.905}], "agreement": {"margin": 0.03, "all methods": {"on_each_member's_sign": {"agree": 4, "disagree": 0}, "on_each_pair's_order": {"agree": 5, "disagree": 0, "too_close_to_tell": 1}}, "TASK against r²SCAN": {"on_each_member's_sign": {"agree": 4, "disagree": 0}, "on_each_pair's_order": {"agree": 6, "disagree": 0}, "mean_difference": -0.171, "mean_absolute_difference_as_percent_of_the_mean_size": 18.1, "mean_absolute_difference_in_changes_between_members_as_percent_of_their_mean_size": 6.0}, "LAK against r²SCAN": {"on_each_member's_sign": {"agree": 4, "disagree": 0}, "on_each_pair's_order": {"agree": 5, "disagree": 0, "too_close_to_tell": 1}, "mean_difference": -0.105, "mean_absolute_difference_as_percent_of_the_mean_size": 11.1, "mean_absolute_difference_in_changes_between_members_as_percent_of_their_mean_size": 19.1}, "HSE06 against r²SCAN": {"on_each_member's_sign": {"agree": 3, "disagree": 0}, "on_each_pair's_order": {"agree": 3, "disagree": 0}, "mean_difference": 0.0723, "mean_absolute_difference_as_percent_of_the_mean_size": 7.4, "mean_absolute_difference_in_changes_between_members_as_percent_of_their_mean_size": 14.6}}}, {"quantity": "the electrons' optical mass, in free electron masses", "methods_and_checks": ["Plane-wave PAW calculations in VASP 6.6.1 (our patched build) of ordered supercells with the undoped lattice, on r²SCAN's structures (with rVV10 in a layered host), with no spin–orbit coupling. Our own script unfolds their bands onto the host's. The masses missed our check against measured plasma energies: for 10 pairs of host and dopant, HSE06's median error was 32%, and the meta-GGAs' 19 to 34%. In HSE06, Mo in In₂O₃ got no mass, and counts as a miss. P in Ge was within 1%, Sn in In₂O₃ about 10% too light, C in GaAs 45% too heavy, and Nb in SrTiO₃ 65% too light. Two labs' masses for Al in ZnO themselves differ by a factor of 1.8. Between two shapes of cell, for 120 donors and acceptors in r²SCAN, the dopant's effect on the Fermi level differed by a median of 0.006 eV (2% of its depth), and for one in ten by over 0.04 eV (9%). Its effect on the mass differed by under 4% of the mass for nine in ten."], "members": [{"member": "1.56% of the P sites (3.1×10²⁰ cm⁻³)", "r²SCAN": 0.261, "TASK": 0.269, "LAK": 0.282}, {"member": "3.12% of the P sites (6.1×10²⁰ cm⁻³)", "HSE06": 0.268, "r²SCAN": 0.272, "TASK": 0.283, "LAK": 0.297}, {"member": "3.7% of the P sites (7.3×10²⁰ cm⁻³)", "note": "In HSE06, r²SCAN, TASK and LAK its effect on the Fermi level is uncertain.", "HSE06": 0.276, "r²SCAN": 0.28, "TASK": 0.294, "LAK": 0.307}, {"member": "6.25% of the P sites (1.2×10²¹ cm⁻³)", "HSE06": 0.289, "r²SCAN": 0.299, "TASK": 0.307, "LAK": 0.321}], "agreement": {"margin": 0.02, "all methods": {"on_each_member's_sign": {"agree": 4, "disagree": 0}, "on_each_pair's_order": {"agree": 2, "disagree": 0, "too_close_to_tell": 4}}, "TASK against r²SCAN": {"on_each_member's_sign": {"agree": 4, "disagree": 0}, "on_each_pair's_order": {"agree": 2, "disagree": 0, "too_close_to_tell": 4}, "mean_difference": 0.0102, "mean_absolute_difference_as_percent_of_the_mean_size": 3.7, "mean_absolute_difference_in_changes_between_members_as_percent_of_their_mean_size": 17.2}, "LAK against r²SCAN": {"on_each_member's_sign": {"agree": 4, "disagree": 0}, "on_each_pair's_order": {"agree": 2, "disagree": 0, "too_close_to_tell": 4}, "mean_difference": 0.0237, "mean_absolute_difference_as_percent_of_the_mean_size": 8.5, "mean_absolute_difference_in_changes_between_members_as_percent_of_their_mean_size": 17.2}, "HSE06 against r²SCAN": {"on_each_member's_sign": {"agree": 3, "disagree": 0}, "on_each_pair's_order": {"agree": 1, "disagree": 0, "too_close_to_tell": 2}, "mean_difference": -0.006, "mean_absolute_difference_as_percent_of_the_mean_size": 2.1, "mean_absolute_difference_in_changes_between_members_as_percent_of_their_mean_size": null}}}, {"quantity": "the electrons' optical mass over that of the undoped host's rigid bands with as many, less one, in %", "methods_and_checks": ["Plane-wave PAW calculations in VASP 6.6.1 (our patched build) of ordered supercells with the undoped lattice, on r²SCAN's structures (with rVV10 in a layered host), with no spin–orbit coupling. Our own script unfolds their bands onto the host's. Between two shapes of cell, for 120 donors and acceptors in r²SCAN, the dopant's effect on the Fermi level differed by a median of 0.006 eV (2% of its depth), and for one in ten by over 0.04 eV (9%). Its effect on the mass differed by under 4% of the mass for nine in ten."], "members": [{"member": "1.56% of the P sites (3.1×10²⁰ cm⁻³)", "r²SCAN": 2.0, "TASK": 2.0, "LAK": 2.0}, {"member": "3.12% of the P sites (6.1×10²⁰ cm⁻³)", "HSE06": 1.0, "r²SCAN": 1.0, "TASK": 1.0, "LAK": 2.0}, {"member": "3.7% of the P sites (7.3×10²⁰ cm⁻³)", "note": "In HSE06, r²SCAN, TASK and LAK its effect on the Fermi level is uncertain.", "HSE06": 2.0, "r²SCAN": 2.0, "TASK": 2.0, "LAK": 2.0}, {"member": "6.25% of the P sites (1.2×10²¹ cm⁻³)", "HSE06": -1.0, "r²SCAN": 0.0, "TASK": -1.0, "LAK": -1.0}], "agreement": {"margin": 8.0, "all methods": {"on_each_member's_sign": {"agree": 0, "disagree": 0, "too_close_to_tell": 4}, "on_each_pair's_order": {"agree": 0, "disagree": 0, "too_close_to_tell": 6}}, "TASK against r²SCAN": {"on_each_member's_sign": {"agree": 0, "disagree": 0, "too_close_to_tell": 4}, "on_each_pair's_order": {"agree": 0, "disagree": 0, "too_close_to_tell": 6}, "mean_difference": -0.25, "mean_absolute_difference_as_percent_of_the_mean_size": null, "mean_absolute_difference_in_changes_between_members_as_percent_of_their_mean_size": null}, "LAK against r²SCAN": {"on_each_member's_sign": {"agree": 0, "disagree": 0, "too_close_to_tell": 4}, "on_each_pair's_order": {"agree": 0, "disagree": 0, "too_close_to_tell": 6}, "mean_difference": 0.0, "mean_absolute_difference_as_percent_of_the_mean_size": null, "mean_absolute_difference_in_changes_between_members_as_percent_of_their_mean_size": null}, "HSE06 against r²SCAN": {"on_each_member's_sign": {"agree": 0, "disagree": 0, "too_close_to_tell": 3}, "on_each_pair's_order": {"agree": 0, "disagree": 0, "too_close_to_tell": 3}, "mean_difference": -0.333, "mean_absolute_difference_as_percent_of_the_mean_size": null, "mean_absolute_difference_in_changes_between_members_as_percent_of_their_mean_size": null}}}, {"quantity": "the rise of the vertical absorption edge with electrons, at the undoped lattice, in eV", "methods_and_checks": ["Plane-wave PAW calculations in VASP 6.6.1 (our patched build) of ordered supercells with the undoped lattice, on r²SCAN's structures (with rVV10 in a layered host), with no spin–orbit coupling. Our own script unfolds their bands onto the host's. None of these functionals has the carriers' dynamical screening, which narrows a real doped crystal's gap, and only the hybrid has part of their exchange. The rise of the absorption edge, or of the Fermi level over the valence edge, missed our check: for 10 donors in oxides and GaN, HSE06's was always above the measured one, by a median of 0.24 eV, or 82%, and the meta-GGAs' by 0.23 to 0.29 eV. It had the right order in 39 of the 41 pairs of one lab's samples that differ by over 0.05 eV."], "members": [{"member": "1.56% of the P sites (3.1×10²⁰ cm⁻³)", "r²SCAN": 0.866, "TASK": 0.682, "LAK": 0.772}, {"member": "3.12% of the P sites (6.1×10²⁰ cm⁻³)", "HSE06": 1.043, "r²SCAN": 0.987, "TASK": 0.793, "LAK": 0.879}, {"member": "3.7% of the P sites (7.3×10²⁰ cm⁻³)", "note": "In HSE06, r²SCAN, TASK and LAK its effect on the Fermi level is uncertain.", "HSE06": 1.068, "r²SCAN": 1.015, "TASK": 0.812, "LAK": 0.904}, {"member": "6.25% of the P sites (1.2×10²¹ cm⁻³)", "HSE06": 1.135, "r²SCAN": 1.089, "TASK": 0.903, "LAK": 0.948}], "agreement": {"margin": 0.03, "all methods": {"on_each_member's_sign": {"agree": 4, "disagree": 0}, "on_each_pair's_order": {"agree": 5, "disagree": 0, "too_close_to_tell": 1}}, "TASK against r²SCAN": {"on_each_member's_sign": {"agree": 4, "disagree": 0}, "on_each_pair's_order": {"agree": 5, "disagree": 0, "too_close_to_tell": 1}, "mean_difference": -0.192, "mean_absolute_difference_as_percent_of_the_mean_size": 19.4, "mean_absolute_difference_in_changes_between_members_as_percent_of_their_mean_size": 9.3}, "LAK against r²SCAN": {"on_each_member's_sign": {"agree": 4, "disagree": 0}, "on_each_pair's_order": {"agree": 5, "disagree": 0, "too_close_to_tell": 1}, "mean_difference": -0.113, "mean_absolute_difference_as_percent_of_the_mean_size": 11.5, "mean_absolute_difference_in_changes_between_members_as_percent_of_their_mean_size": 20.7}, "HSE06 against r²SCAN": {"on_each_member's_sign": {"agree": 3, "disagree": 0}, "on_each_pair's_order": {"agree": 2, "disagree": 0, "too_close_to_tell": 1}, "mean_difference": 0.0517, "mean_absolute_difference_as_percent_of_the_mean_size": 5.0, "mean_absolute_difference_in_changes_between_members_as_percent_of_their_mean_size": 9.8}}}, {"quantity": "the change in the gap once the lattice is free, in eV", "methods_and_checks": ["Plane-wave PAW calculations in VASP 6.6.1 (our patched build) of ordered supercells with the undoped lattice, on r²SCAN's structures (with rVV10 in a layered host), with no spin–orbit coupling. Our own script unfolds their bands onto the host's. None of these functionals has the carriers' dynamical screening, which narrows a real doped crystal's gap, and only the hybrid has part of their exchange. The gap's narrowing by carriers missed our check: for Si in β-Ga₂O₃ and Zn in GaAs, HSE06 gave only about 12% of that inferred from measurements, and the meta-GGAs about 5%. For 11 isovalent dopants in tetrahedral hosts and In₂O₃, HSE06's change of gap, with the lattice free, always had the measured sign, and a median error of 0.02 eV, or 18% (15 to 34% in the meta-GGAs). It missed our check on the differences between one host's dopants. The array's shape matters. For 147 dopants in two shapes of cell, scaled to one concentration, r²SCAN's change of gap differed by a median of 0.012 eV (28% of it), and for one in ten by over 0.04 eV, or more than its own size. The edges are the host's own, at Γ and at Γ, and each is the mean of any states that the dopant splits, at one k-point of the cell. Its own states, a split-off one or another valley may lie further into the gap. To that is added the undoped host's change of gap, in r²SCAN, under the strain that would free the doped cell."], "members": [{"member": "3.12% of the P sites (6.1×10²⁰ cm⁻³)", "HSE06": -0.103, "r²SCAN": -0.078, "TASK": -0.095, "LAK": -0.085}, {"member": "3.7% of the P sites (7.3×10²⁰ cm⁻³)", "note": "In HSE06, r²SCAN, TASK and LAK its effect on the Fermi level is uncertain.", "HSE06": -0.137, "r²SCAN": -0.102, "TASK": -0.126, "LAK": -0.11}, {"member": "6.25% of the P sites (1.2×10²¹ cm⁻³)", "HSE06": -0.163, "r²SCAN": -0.135, "TASK": -0.159, "LAK": -0.142}], "agreement": {"margin": 0.01, "all methods": {"on_each_member's_sign": {"agree": 3, "disagree": 0}, "on_each_pair's_order": {"agree": 3, "disagree": 0}}, "r²SCAN against HSE06": {"on_each_member's_sign": {"agree": 3, "disagree": 0}, "on_each_pair's_order": {"agree": 3, "disagree": 0}, "mean_difference": 0.0293, "mean_absolute_difference_as_percent_of_the_mean_size": 21.8, "mean_absolute_difference_in_changes_between_members_as_percent_of_their_mean_size": 16.7}, "TASK against HSE06": {"on_each_member's_sign": {"agree": 3, "disagree": 0}, "on_each_pair's_order": {"agree": 3, "disagree": 0}, "mean_difference": 0.00767, "mean_absolute_difference_as_percent_of_the_mean_size": 5.7, "mean_absolute_difference_in_changes_between_members_as_percent_of_their_mean_size": 11.7}, "LAK against HSE06": {"on_each_member's_sign": {"agree": 3, "disagree": 0}, "on_each_pair's_order": {"agree": 3, "disagree": 0}, "mean_difference": 0.022, "mean_absolute_difference_as_percent_of_the_mean_size": 16.4, "mean_absolute_difference_in_changes_between_members_as_percent_of_their_mean_size": 15.0}}}, {"quantity": "the lattice's mean linear strain over the dopants' density, in Å³", "methods_and_checks": ["r²SCAN in VASP 6.6.1 (our patched build): the stress of an ordered supercell, relaxed at the undoped lattice, over the host's stiffness. Against measured lattices, for 17 dopants in Si, Ge, diamond, GaAs, GaSb and two oxides, the median error in the strain over the dopants' density was 0.25 Å³, or 9%, with every sign right, which passed our check. In those oxides, Nb's in SrTiO₃ was 1% too large, and Sn's in In₂O₃ 37% too small. It has no layered host. "], "members": [{"member": "3.12% of the P sites (6.1×10²⁰ cm⁻³)", "r²SCAN": 5.23}, {"member": "3.7% of the P sites (7.3×10²⁰ cm⁻³)", "note": "In HSE06, r²SCAN, TASK and LAK its effect on the Fermi level is uncertain.", "r²SCAN": 5.12}, {"member": "6.25% of the P sites (1.2×10²¹ cm⁻³)", "r²SCAN": 4.79}]}]}